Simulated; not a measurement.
{"formula": "Ti3Se4", "space_group": "P6_3/m", "property": "band gap", "method": {"name": "HSE06, without phonons or spin–orbit coupling", "program": "dft", "known_error": "In our tests HSE06 left no gap in two magnets that are measured to have one of about 1 eV or more."}, "notes": ["The calculation keeps the crystal's symmetry, so it could miss a gap that needs orbitals or charges to order, or atoms to pair.", "The remaining notes are on the crystal's structure and ground state.", "Without a U, r²SCAN can turn an insulating sulfide or selenide with moments into a metal, as r²SCAN did GaV₄S₈ in our tests, though most such metals had no gap in HSE06 either."], "caution": "Some of these results are doubtful; see the notes after them.", "values": {"band_gap_eV": 0.0, "sizes_of_the_largest_moments_within_atomic_spheres_μB": {"Ti": 1.06}}, "measured": ["Measured on Ti3Se4 (C2/m): band gap 0 eV (metallic, no gap)."], "structure": {"cell": {"a": 9.889, "c": 3.606}, "sites": [["Ti", "6h", 0.4881, 0.1278, 0.25], ["Se", "2c", "1/3", "2/3", 0.25], ["Se", "6h", 0.3506, 0.3018, 0.25]], "relaxed_in": "r²SCAN", "starting_structure": "a calculated one from the Materials Project"}, "ground_state": {"method": "r²SCAN", "program": "dft", "energy_above_hull_meV_per_atom": 0, "band_gap_eV": 0.0, "magnetic_order": "ferrimagnetic", "kind_of_order_is_decided_in_this_method": false}, "notes_on_the_results": {"notes": ["Neither spin has a gap at the Fermi level in HSE06.", "HSE06's state is the lower of two that were found with the d or f orbitals filled differently, by 7 meV per atom.", "The moments change markedly in HSE06: one on Ti is 1.06 μB, against 0.11 μB in r²SCAN.", "HSE06's run for the gap ends with other moments than the ground state's: the net moment per formula unit goes from 0.05 to 1.42 μB and the moment on one Ti goes from 0.11 to 1.06 μB.", "The remaining notes are on the crystal's structure and ground state.", "Only some starts reach its moments, and DFT often gives such a metal moments that the real one lacks, so this one's may not be real.", "In its magnetic order, a distortion strains the crystal by up to 0.3% and shifts atoms by up to 0.02 Å, which is averaged out in the structure that is given."]}, "run_times": {"this_property": ["HSE06 single point with band energies (14 atoms, 70 k-points, bands at 10 k-points, spin-polarised): 49 min on 16 vCPUs (AMD EPYC).", "HSE06 single point with band energies (14 atoms, 70 k-points, bands at 10 k-points, spin-polarised): 1.7 h on 32 vCPUs (AMD EPYC).", "PBEsol+U single point, 8 runs (14 atoms, 12 k-points, spin-polarised): 17 s to 2.8 min each on 4 vCPUs (AMD EPYC), summing to 8.3 min.", "PBEsol+U search for the lowest filling of the orbitals (14 atoms, 12 k-points, spin-polarised, light settings): 6.2 min on 4 vCPUs (AMD EPYC).", "Together these used 70 vCPU-hours."]}}